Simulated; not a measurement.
{"formula": "KInBr4", "space_group": "Pnna", "property": "point defect", "of": {"defect": "Eu on In's site"}, "method": {"name": "r²SCAN+rVV10 supercell at one k-point, searched from several starting structures in PBEsol, corrected for its size, and set against HSE06's band edges", "program": "VASP 6.6.1, with our DFT code for the band edges and the permittivity, and pydefect 0.10.1 for the correction", "known_error": "Levels of a 4f shell weren't checked against measurement, but in r²SCAN Eu's lay 1.1 and 2.9 eV nearer the valence band, in two crystals, than an empirical model of spectra puts them; formation energies were 0.5 eV off for Schottky and Frenkel pairs, nearly all in halides, and a like calculation of neutral oxygen vacancies was 0.8 eV off."}, "notes": ["Charges from +4 to −4 were calculated, in a supercell of 48 atoms whose images lie 12.9 Å apart. There, at one mean-value k-point, away from Γ, VASP relaxed 37 defect structures with PBEsol, and then, with r²SCAN+rVV10, the best at each charge that the defect held. A relaxation stops, often at its first step in the second functional, once it is predicted to gain under 4 meV more in the first or 8 meV in the second, and that gain is counted. One that runs out of steps may have up to 50 meV left. The size correction (after Kumagai and Oba) uses a static permittivity of 5.0 to 5.7 by axis.", "Each charge's spin was set by Hund's rule. An electron that might trap itself beside it wasn't sought. Only the nearest neighbours are listed, so longer bonds may be left out.", "The remaining notes are on the crystal's structure and ground state.", "The gap of a halide in r²SCAN+rVV10 is typically 25 to 35% too narrow, by our tests."], "caution": "Some of these results are doubtful; see the notes after them.", "values": {"stable_charges": null, "transition_levels": null, "formation_energy_with_fermi_level_at_valence_band_top_eV": null, "formation_energy_with_fermi_level_in_mid_gap_eV": null}, "structure": {"cell": {"a": 7.864, "b": 10.199, "c": 10.325}, "sites": [["K", "4d", 0.177, 0.25, 0.25], ["In", "4c", 0.25, 0, 0.6793], ["Br", "8e", 0.0049, 0.546, 0.3208], ["Br", "8e", 0.1521, 0.6923, 0.9549]], "relaxed_in": "r²SCAN+rVV10", "starting_structure": "a measured one from the Crystallography Open Database"}, "ground_state": {"method": "r²SCAN+rVV10", "program": "our DFT code", "energy_above_hull_meV_per_atom": 0, "magnetic_order": "none"}, "notes_on_the_results": {"notes": ["The band edges are HSE06's, by our DFT code, 4.1 eV apart. Aligned by the mean electrostatic potential, HSE06's valence-band top lies 0.46 eV below r²SCAN+rVV10's, and its conduction-band bottom 0.25 eV above r²SCAN+rVV10's, whose gap is 3.38 eV with the supercell's settings. Unless it is said below, a deep level stays put while those edges move, so its depth changes by that edge's shift.", "The defect's levels aren't settled, since at a charge of +4, +3, −3 and −4 the whole cell rearranged. Started from the same rearrangement, the perfect supercell gains nothing that matters in PBEsol, so the rearrangement is the defect's own, and reaches too far for this cell.", "The study goes on without counting those runs of the defect, so none of the numbers below is settled. That leaves no calculated state at a charge of +4, +3, −3 and −4, though one there may be stable. It may lie far lower, so any formation energy below may be far too high, and any charge beyond those that were calculated is a guess. As the Fermi level rises through the gap, the defect's charge goes from +1 to 0, then −1. (+1/0) lies 0.78 eV above the valence-band top and 3.31 eV below the conduction-band bottom. (0/−1) lies 2.63 eV above the valence-band top and 1.46 eV below the conduction-band bottom.", "At a charge of 0, with six unpaired electrons and 95% of the atoms' spin on one Eu, it has 5 Br at 2.76 to 3.37 Å, where In had 4 Br at 2.52 Å, and lies 1.1 Å off the site. At a charge of −1, with seven unpaired electrons and 97% of the atoms' spin on one Eu, it has 4 Br at 2.83 to 2.86 Å, where In had 4 Br at 2.52 Å, and lies 0.4 Å off the site. At a charge of +1, with five unpaired electrons and 85% of the atoms' spin on one Eu, it has 7 Br at 2.73 to 3.19 Å, where In had 4 Br at 2.52 Å, and lies 1.5 Å off the site, and one Br atom has moved 0.9 Å towards the defect's site.", "Formation energy, not settled: 1.65 eV with the Fermi level in mid-gap (0.87 eV at the valence-band top and 0.19 eV at the conduction-band bottom), under the conditions of growth that favour the defect most, with chemical potentials, counted from the elements at 0 K, of −4.90 eV for Eu and −0.81 eV for In, in equilibrium with Br₂ gas at 1000 K and 1 bar, solid K₃InBr₆ from Alexandria and solid KEu₂Br₅ (structure by analogy).", "At a charge of −1 the defect can capture a hole from the valence-band top, which frees 2.63 eV. Its luminescence isn't settled, since its levels aren't, so these numbers are only for information. The atoms then move, by 20.5 amu^½ Å in mass-weighted distance, and give 0.42 eV to phonons, so the emission peaks at 2.22 eV. Of that relaxation, 0.23 eV is the correction for the cell's size, mostly for the ions' polarisation beyond it. The motion and its forces are only those within the cell. By the forces that set off that motion, the phonons' mean energy is 17 meV, and so the Huang–Rhys factor is 25. That makes the band 0.20 eV wide at half its height in the cold, and 0.35 eV at 300 K. The two states' parabolas cross 2.9 eV up, which is the classical barrier to capture without light. Any error in HSE06's gap passes into these energies.", "At a charge of +4, +3, +2, −3 and −4 at least one starting structure didn't settle, or rearranged the whole cell, and is left out. Where Eu has a partly filled d or f shell, its levels are less sure, since r²SCAN misplaces such a shell. The spin isn't settled, since with seven unpaired electrons the charge of +1 lies only about 0.03 eV higher than with five. Spin–orbit coupling is left out, though it is strong in the f shell of Eu.", "These further numbers aren't settled. States at a charge of +3, −3 and −4 aren't counted, since the whole cell rearranged. If they are counted, then by r²SCAN+rVV10's own states, at +3, +2, +1, 0, −1, −2, −3 and −4, the uncounted state at a charge of +3 misses being stable by 0.08 eV, the uncounted state at a charge of −3 misses being stable by 0.88 eV and the uncounted state at a charge of −4 misses being stable by 0.74 eV."]}, "run_times": {"this_property": ["Our DFT code, r²SCAN single point (24 atoms, 3×3×3 k-mesh): 20 s on 4 vCPUs (AMD EPYC).", "Our DFT code, r²SCAN single point (24 atoms, 54 k-points): 12 s on 16 vCPUs (AMD EPYC).", "Our DFT code, r²SCAN single point with band energies (24 atoms, 3×3×3 k-mesh, bands at 47 k-points): 15 s on 16 vCPUs (AMD EPYC).", "Our DFT code, r²SCAN single point with band energies (24 atoms, 3×3×3 k-mesh, bands at 4 k-points): 34 s on 4 vCPUs (AMD EPYC).", "Our DFT code, HSE06 single point (24 atoms, 8 k-points): 1.8 min on 32 vCPUs (Intel Xeon).", "Our DFT code, r²SCAN single point with band energies (24 atoms, 36 k-points, bands at 4 k-points): 8 s on 16 vCPUs (AMD EPYC).", "Our DFT code, r²SCAN DFPT Γ-point phonons, permittivity and Born charges with their ground state (24 atoms, 3×3×3 k-mesh, further k-points of its own for the field's response): 1.8 min on 16 vCPUs (Intel Xeon).", "pydefect, finite-size charge corrections, 44 runs: 1 to 3 s each on 4 vCPUs, summing to 92 s.", "Its runs, timed or not, include those on the perfect crystal, and any on an element, but not those behind its hull of competing phases."]}}